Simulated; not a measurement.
{"formula": "Ca6NbO8", "space_group": "Fm-3m", "property": "relaxed structure and formation energy", "method": {"name": "r²SCAN", "program": "dft", "known_error": "On oxides and halides in our tests, it missed measured formation enthalpies by 0.07 eV per atom and volumes by 1% on average. Its competing phases and elements may have used any of our builds. Put on one zero, their energies agreed within 0.13 meV per atom in nine of ten, but about one magnetic run in fifty ended in another state."}, "notes": ["A learned potential took the relaxation's first steps, and DFT finished it. No distortion of lower symmetry was looked for, except any that an order of spins or orbitals brings, so the crystal may be unstable against one.", "The hull is built from a list of measured and predicted phases of these elements, in the same method. Most of those were relaxed by a learned potential and then loosely by DFT, which in a few left the potential's cell as it was.", "In our tests the cohesive energies of 22 transition metals missed by 0.4 eV per atom on average, and a compound carries its elements' errors in proportion.", "A label such as O1 counts that element's sites, in the structure's order.", "The formation energy is relative to fcc Ca, bcc Nb and O₂ molecules.", "Our list of phases has no other structure of this formula, so none was compared.", "Its gap is called direct or indirect in the zone of the magnetic cell, which is twice as large as the crystal's primitive cell and folds its bands.", "r²SCAN can choose the wrong magnetic order, or give one to a crystal that really has none."], "caution": "Some of these results are doubtful; see the notes after them.", "structure": {"cell": {"a": 9.494}, "sites": [["Ca", "24d", 0, 0.25, 0.25], ["Nb", "4a", 0, 0, 0], ["O", "8c", 0.25, 0.25, 0.25], ["O", "24e", 0.2199, 0, 0]], "relaxed_in": "r²SCAN", "before_relaxation": {"source": "a calculated one from the Alexandria database", "space_group": "Fm-3m", "cell": {"a": 9.574}, "sites": [["Ca", "24d", 0, 0.25, 0.25], ["Nb", "4a", 0, 0, 0], ["O", "8c", 0.25, 0.25, 0.25], ["O", "24e", 0.22, 0, 0]]}}, "values": {"formation_energy_eV_per_atom": -3.138, "energy_above_hull_meV_per_atom": 53, "cohesive_energy_eV_per_atom": 5.92, "band_gap_eV": 0.12, "gap_is_direct": false, "least_direct_gap_eV": 0.49, "density_g_per_cm3": 3.58, "volume_Å3_per_atom": 14.26, "magnetic_order": "antiferromagnetic", "kind_of_order_is_decided_in_this_method": true, "net_moment_μB_per_formula_unit": 0.0, "dimensions_of_bonding": 3, "is_polar": false, "nearest_neighbours_Å": {"Nb–O": 2.09, "Ca–O": 2.37}, "neighbours": {"Ca": "6 O (2 at 2.37 and 4 at 2.39 Å) [CaO₆ octahedron, angles 76 to 104°]", "Nb": "6 O at 2.09 Å [NbO₆ octahedron]", "O1": "6 Ca at 2.37 Å", "O2": "1 Nb at 2.09 Å and 4 Ca at 2.39 Å"}, "shortest_distances_of_other_pairs_Å": {"Ca–Ca": 3.36, "Ca–Nb": 3.36}, "lowest_mixture_of_other_formulas": [{"formula": "CaO", "space_group": "Fm-3m", "share_of_atoms": 0.633, "formation_energy_eV_per_atom": -3.219, "structure_is_from": "the Materials Project"}, {"formula": "Ca4Nb2O9", "space_group": "P2_1/c", "share_of_atoms": 0.25, "formation_energy_eV_per_atom": -3.243, "structure_is_from": "the Materials Project"}, {"formula": "CaNb2O4", "space_group": "Pbcm", "share_of_atoms": 0.117, "formation_energy_eV_per_atom": -2.928, "structure_is_from": "the Materials Project"}], "energy_above_that_mixture_meV_per_atom": 53}, "notes_on_the_results": {"notes": ["Through its 6 O, Ca shares edges with 8 Ca and 2 Nb, and corners with 6 Ca (Ca–O–Ca 166 to 180°). Through its 6 O, Nb shares edges with 12 Ca.", "In its magnetic order, a distortion strains the crystal by up to 0.6% and shifts atoms by up to 0.06 Å, which is averaged out in the structure that is given. Before that averaging, Nb has 6 O (2 at 2.02 and 4 at 2.12 Å).", "Without a U, the gap in r²SCAN of a compound with moments on an open d shell can be several times too narrow."]}, "run_times": {"relaxation_and_ground_state": ["The learned potential PET-MAD, first guess at the structure, which DFT may not use (15 atoms): 12 s on 4 vCPUs (AMD EPYC).", "r²SCAN single point, 9 runs (15 atoms): from 7 s (5×5×5 k-mesh, light settings) to 16 s (432 k-points, spin-polarised) on 4 vCPUs (AMD EPYC), summing to 1.7 min.", "r²SCAN single point, 5 runs (30 atoms, spin-polarised): from 8 s (64 k-points, light settings) to 23 s (216 k-points) on 16 vCPUs (AMD EPYC), summing to 65 s.", "r²SCAN relaxation, 5 runs (spin-polarised): from 10 s (15 atoms, 6×6×6 k-mesh, 5 steps) to 28 s (30 atoms, 96 k-points, 8 steps) on 16 vCPUs (AMD EPYC), summing to 85 s.", "r²SCAN single point with band energies, 2 runs (30 atoms, 96 k-points, spin-polarised): 19 s (bands at 39 k-points) and 19 s (bands at 13 k-points) on 16 vCPUs (AMD EPYC).", "Together these used 58 vCPU-minutes."]}}